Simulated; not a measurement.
{"formula": "ScNiAuIn", "space_group": "F-43m", "property": "plasma frequency and Fermi velocity", "method": {"name": "r²SCAN", "program": "The DFT code and BoltzTraP2 26.3.1", "known_error": "In our tests on 28 metals, its plasma frequencies missed the measured ones by 13% in the median and were mostly too high, most of all in the magnets Fe and FeSn, at 1.7 and 2.6 times the measured."}, "notes": ["BoltzTraP2 interpolated the bands from 256 irreducible k-points. The sums over the Fermi surface are at 300 K, without spin–orbit coupling. The plasma frequency is Drude's, unscreened. All electrons are taken to have one mean free path λ, which isn't calculated. Correlations that make electrons heavier are left out."], "structure": {"cell": {"a": 6.503}, "sites": [["Sc", "4a", 0, 0, 0], ["Ni", "4c", 0.25, 0.25, 0.25], ["Au", "4d", 0.75, 0.75, 0.75], ["In", "4b", 0.5, 0.5, 0.5]], "relaxed_in": "r²SCAN", "starting_structure": "a calculated one from the Alexandria database"}, "values": {"plasma_frequency_eV": 5.53, "rms_fermi_velocity_1e5_m_per_s": 6.04, "resistivity_times_mean_free_path_1e-16_ohm_m2": 9.99}, "ground_state": {"method": "r²SCAN", "program": "dft", "energy_above_hull_meV_per_atom": 101, "magnetic_order": "none"}, "notes_on_the_results": {"notes": ["On their own k-mesh, these sums have 0.55 states per eV and atom at the Fermi level."]}, "run_times": {"this_property": ["r²SCAN single point with band energies, 5 runs (4 atoms, 9×9×9 k-mesh): from 7 s (bands at 45 k-points) to 15 s (bands at 320 k-points) on 4 vCPUs, summing to 53 s.", "BoltzTraP2, band interpolation and Boltzmann transport, 3 runs (4 atoms, 4 bands): from 9 s (256 irreducible k-points) to 10 s (104 irreducible k-points) on 4 vCPUs, summing to 29 s.", "Together these used 5.5 vCPU-minutes."]}}